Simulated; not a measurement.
{"series": "Ions by the loss of NMe2 from HfFₙ(NMe2), in the gas", "what_changes": "the number of F ligands, n", "about": "These values are gathered from the members' own records, and the series may have further members that aren't given here. A pair of members is compared in the methods that have both. The methods disagree on it if two put it in opposite orders, each by more than any stated margin, and it's otherwise too close to tell if one is within that margin. Signs are counted likewise. A percentage is null where the mean size is within the margin. Agreement between methods doesn't show that they're right.", "quantities": [{"quantity": "the threshold at 0 K of dissociative attachment, with the electron on what is lost, in eV", "methods_and_checks": ["A threshold is the least energy that an electron has to bring for the parts at rest, with no barrier or resonance calculated, and a negative one means that the step gives out energy. Single points in PySCF, in a triple-zeta basis with diffuse functions (quadruple zeta for CCSD(T)), on ωB97X-D3(BJ) structures, with a shared spin–orbit shift and, unless the value is vertical, zero-point energy. A member may never have been made. Each ion has the lowest form that any start reached. Other isomers weren't searched for, and may lie lower. Thresholds of attachment aren't checked against measurements."], "members": [{"member": "e⁻ + Hf(NMe2) → Hf + NMe2⁻", "note": "One determinant may give only part of the spin–orbit lowering of the free Hf, so thresholds that produce it may be too high.", "ωB97M-V": 3.4, "PBE0-D3(BJ)": 3.48, "r²SCAN-D4": 3.44, "B2GP-PLYP-D3(BJ)": 3.57, "CCSD(T)": 3.51}, {"member": "e⁻ + HfF(NMe2) → HfF + NMe2⁻", "ωB97M-V": 3.36, "PBE0-D3(BJ)": 3.42, "r²SCAN-D4": 3.27, "B2GP-PLYP-D3(BJ)": 3.56, "CCSD(T)": 3.48}, {"member": "e⁻ + HfF2(NMe2) → HfF2 + NMe2⁻", "ωB97M-V": 3.33, "PBE0-D3(BJ)": 3.63, "r²SCAN-D4": 3.64, "B2GP-PLYP-D3(BJ)": 3.55, "CCSD(T)": 3.31}, {"member": "e⁻ + HfF3(NMe2) → HfF3 + NMe2⁻", "ωB97M-V": 3.66, "PBE0-D3(BJ)": 3.58, "r²SCAN-D4": 3.5, "B2GP-PLYP-D3(BJ)": 3.73, "CCSD(T)": 3.65}], "agreement": {"margin": 0.05, "all methods": {"on_each_member's_sign": {"agree": 4, "disagree": 0}, "on_each_pair's_order": {"agree": 2, "disagree": 3, "too_close_to_tell": 1}}, "PBE0-D3(BJ) against ωB97M-V": {"on_each_member's_sign": {"agree": 4, "disagree": 0}, "on_each_pair's_order": {"agree": 2, "disagree": 1, "too_close_to_tell": 3}, "mean_difference": 0.09, "mean_absolute_difference_as_percent_of_the_mean_size": 3.8, "mean_absolute_difference_in_changes_between_members_as_percent_of_their_mean_size": 112.6}, "r²SCAN-D4 against ωB97M-V": {"on_each_member's_sign": {"agree": 4, "disagree": 0}, "on_each_pair's_order": {"agree": 2, "disagree": 2, "too_close_to_tell": 2}, "mean_difference": 0.025, "mean_absolute_difference_as_percent_of_the_mean_size": 4.4, "mean_absolute_difference_in_changes_between_members_as_percent_of_their_mean_size": 149.5}, "B2GP-PLYP-D3(BJ) against ωB97M-V": {"on_each_member's_sign": {"agree": 4, "disagree": 0}, "on_each_pair's_order": {"agree": 3, "disagree": 0, "too_close_to_tell": 3}, "mean_difference": 0.165, "mean_absolute_difference_as_percent_of_the_mean_size": 4.8, "mean_absolute_difference_in_changes_between_members_as_percent_of_their_mean_size": 46.6}, "CCSD(T) against ωB97M-V": {"on_each_member's_sign": {"agree": 4, "disagree": 0}, "on_each_pair's_order": {"agree": 4, "disagree": 0, "too_close_to_tell": 2}, "mean_difference": 0.05, "mean_absolute_difference_as_percent_of_the_mean_size": 1.9, "mean_absolute_difference_in_changes_between_members_as_percent_of_their_mean_size": 52.4}}}, {"quantity": "the threshold at 0 K of dissociative ionisation, in eV", "methods_and_checks": ["A threshold is the least energy that an electron has to bring for the parts at rest, with no barrier or resonance calculated, and a negative one means that the step gives out energy. Single points in PySCF, in a triple-zeta basis with diffuse functions (quadruple zeta for CCSD(T)), on ωB97X-D3(BJ) structures, with a shared spin–orbit shift and, unless the value is vertical, zero-point energy. A member may never have been made. Each ion has the lowest form that any start reached. Other isomers weren't searched for, and may lie lower. The check that follows covers only the members that are marked as within it. On 16 measured thresholds of dissociative ionisation (of halomethanes, three hydrides and three carbonyls), ωB97M-V is off by a mean of 0.25 eV (2.1%), which passes the limit of 3% that was set beforehand, as do its trends."], "members": [{"member": "e⁻ + Hf(NMe2) → Hf⁺ + NMe2 + 2 e⁻", "note": "In ωB97M-V, Hf⁺ is a mixture of spins (⟨S²⟩ is 0.91, against 0.75 for a pure doublet), and no energy is corrected for that. One determinant may give only part of the spin–orbit lowering of the free Hf⁺, so thresholds that produce it may be too high.", "ωB97M-V": 10.33, "PBE0-D3(BJ)": 10.45, "r²SCAN-D4": 10.39, "B2GP-PLYP-D3(BJ)": 10.53, "CCSD(T)": 10.45}, {"member": "e⁻ + HfF(NMe2) → HfF⁺ + NMe2 + 2 e⁻", "note": "In ωB97M-V, HfF⁺ is a mixture of spins (⟨S²⟩ is 0.38, against 0.00 for a pure singlet), and no energy is corrected for that.", "ωB97M-V": 10.97, "PBE0-D3(BJ)": 10.94, "r²SCAN-D4": 10.69, "B2GP-PLYP-D3(BJ)": 11.18, "CCSD(T)": 11.21}, {"member": "e⁻ + HfF2(NMe2) → HfF2⁺ + NMe2 + 2 e⁻", "ωB97M-V": 11.58, "PBE0-D3(BJ)": 11.54, "r²SCAN-D4": 11.52, "B2GP-PLYP-D3(BJ)": 11.7, "CCSD(T)": 11.68}, {"member": "e⁻ + HfF3(NMe2) → HfF3⁺ + NMe2 + 2 e⁻", "ωB97M-V": 12.12, "PBE0-D3(BJ)": 12.03, "r²SCAN-D4": 11.95, "B2GP-PLYP-D3(BJ)": 12.25, "CCSD(T)": 12.19}], "agreement": {"margin": 0.05, "all methods": {"on_each_member's_sign": {"agree": 4, "disagree": 0}, "on_each_pair's_order": {"agree": 6, "disagree": 0}}, "PBE0-D3(BJ) against ωB97M-V": {"on_each_member's_sign": {"agree": 4, "disagree": 0}, "on_each_pair's_order": {"agree": 6, "disagree": 0}, "mean_difference": -0.01, "mean_absolute_difference_as_percent_of_the_mean_size": 0.6, "mean_absolute_difference_in_changes_between_members_as_percent_of_their_mean_size": 10.7}, "r²SCAN-D4 against ωB97M-V": {"on_each_member's_sign": {"agree": 4, "disagree": 0}, "on_each_pair's_order": {"agree": 6, "disagree": 0}, "mean_difference": -0.113, "mean_absolute_difference_as_percent_of_the_mean_size": 1.3, "mean_absolute_difference_in_changes_between_members_as_percent_of_their_mean_size": 18.9}, "B2GP-PLYP-D3(BJ) against ωB97M-V": {"on_each_member's_sign": {"agree": 4, "disagree": 0}, "on_each_pair's_order": {"agree": 6, "disagree": 0}, "mean_difference": 0.165, "mean_absolute_difference_as_percent_of_the_mean_size": 1.5, "mean_absolute_difference_in_changes_between_members_as_percent_of_their_mean_size": 5.7}, "CCSD(T) against ωB97M-V": {"on_each_member's_sign": {"agree": 4, "disagree": 0}, "on_each_pair's_order": {"agree": 6, "disagree": 0}, "mean_difference": 0.132, "mean_absolute_difference_as_percent_of_the_mean_size": 1.2, "mean_absolute_difference_in_changes_between_members_as_percent_of_their_mean_size": 8.9}}}, {"quantity": "the threshold at 0 K of dissociative attachment, with the electron on what remains, in eV", "methods_and_checks": ["A threshold is the least energy that an electron has to bring for the parts at rest, with no barrier or resonance calculated, and a negative one means that the step gives out energy. Single points in PySCF, in a triple-zeta basis with diffuse functions (quadruple zeta for CCSD(T)), on ωB97X-D3(BJ) structures, with a shared spin–orbit shift and, unless the value is vertical, zero-point energy. A member may never have been made. Each ion has the lowest form that any start reached. Other isomers weren't searched for, and may lie lower. Thresholds of attachment aren't checked against measurements."], "members": [{"member": "e⁻ + HfF(NMe2) → HfF⁻ + NMe2", "ωB97M-V": 3.84, "PBE0-D3(BJ)": 3.6, "r²SCAN-D4": 3.38, "B2GP-PLYP-D3(BJ)": 3.98, "CCSD(T)": 3.88}, {"member": "e⁻ + HfF2(NMe2) → HfF2⁻ + NMe2", "ωB97M-V": 3.0, "PBE0-D3(BJ)": 3.11, "r²SCAN-D4": 3.18, "B2GP-PLYP-D3(BJ)": 3.19, "CCSD(T)": 3.05}, {"member": "e⁻ + HfF3(NMe2) → HfF3⁻ + NMe2", "ωB97M-V": 2.88, "PBE0-D3(BJ)": 2.85, "r²SCAN-D4": 2.88, "B2GP-PLYP-D3(BJ)": 2.96, "CCSD(T)": 2.84}], "agreement": {"margin": 0.05, "all methods": {"on_each_member's_sign": {"agree": 3, "disagree": 0}, "on_each_pair's_order": {"agree": 3, "disagree": 0}}, "PBE0-D3(BJ) against ωB97M-V": {"on_each_member's_sign": {"agree": 3, "disagree": 0}, "on_each_pair's_order": {"agree": 3, "disagree": 0}, "mean_difference": -0.0533, "mean_absolute_difference_as_percent_of_the_mean_size": 3.9, "mean_absolute_difference_in_changes_between_members_as_percent_of_their_mean_size": 36.5}, "r²SCAN-D4 against ωB97M-V": {"on_each_member's_sign": {"agree": 3, "disagree": 0}, "on_each_pair's_order": {"agree": 3, "disagree": 0}, "mean_difference": -0.0933, "mean_absolute_difference_as_percent_of_the_mean_size": 6.6, "mean_absolute_difference_in_changes_between_members_as_percent_of_their_mean_size": 66.7}, "B2GP-PLYP-D3(BJ) against ωB97M-V": {"on_each_member's_sign": {"agree": 3, "disagree": 0}, "on_each_pair's_order": {"agree": 3, "disagree": 0}, "mean_difference": 0.137, "mean_absolute_difference_as_percent_of_the_mean_size": 4.2, "mean_absolute_difference_in_changes_between_members_as_percent_of_their_mean_size": 11.5}, "CCSD(T) against ωB97M-V": {"on_each_member's_sign": {"agree": 3, "disagree": 0}, "on_each_pair's_order": {"agree": 3, "disagree": 0}, "mean_difference": 0.0167, "mean_absolute_difference_as_percent_of_the_mean_size": 1.3, "mean_absolute_difference_in_changes_between_members_as_percent_of_their_mean_size": 9.4}}}]}